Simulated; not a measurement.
{"formula": "MgHf4In5", "space_group": "P4/mmm", "property": "Bader charges", "method": {"name": "r²SCAN, with Bader's analysis of the density", "program": "our DFT code", "known_error": "In our tests on over 100 crystals, our DFT code's and VASP's mean charges of an element differed by 0.01 e in the median, and by about 0.3 e at most, in perchlorates, where our DFT code's match a calculation with all the electrons."}, "notes": ["Sites are numbered by element in the order of the structure's list, and are given only where an element's atoms differ by 0.05 e or more.", "A Bader charge is not an oxidation state: in a salt it's usually smaller, and in an alloy it also counts how the atoms share the space.", "Our own script averages the atoms' charges, and gives any maximum of the density on a bond between two like atoms of a non-metal or metalloid to those atoms.", "Electrons between the atoms, as in an electride, count as an atom's unless the density has a maximum there.", "The values leave out spin–orbit coupling."], "structure": {"cell": {"a": 3.108, "c": 22.295}, "sites": [["Mg", "1a", 0, 0, 0], ["Hf", "2g", 0, 0, 0.2022], ["Hf", "2g", 0, 0, 0.3994], ["In", "1d", 0.5, 0.5, 0.5], ["In", "2h", 0.5, 0.5, 0.1017], ["In", "2h", 0.5, 0.5, 0.3011]], "relaxed_in": "r²SCAN", "starting_structure": "a calculated one from the Alexandria database"}, "values": {"mean_charges_e": {"Mg": 1.5, "Hf": 0.78, "In": -0.92}, "charges_of_unlike_sites_e": {"In1": -0.78, "In2": -1.12, "In3": -0.81}, "mean_basin_volumes_Å3": {"Mg": 7.4, "Hf": 18.7, "In": 26.7}}, "ground_state": {"method": "r²SCAN", "program": "our DFT code", "energy_above_hull_meV_per_atom": 35, "magnetic_order": "none"}, "run_times": {"this_property": ["Our DFT code, r²SCAN single point with Bader charges (10 atoms, 484 k-points): 59 s on 4 vCPUs (Intel Xeon)."]}}